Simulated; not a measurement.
{"formula": "NiPd5Al6", "space_group": "Immm", "property": "Bader charges", "method": {"name": "r²SCAN, with Bader's analysis of the density", "program": "our DFT code", "known_error": "In our tests on over 100 crystals, our DFT code's and VASP's mean charges of an element differed by 0.01 e in the median, and by about 0.3 e at most, in perchlorates, where our DFT code's match a calculation with all the electrons."}, "notes": ["Sites are numbered by element in the order of the structure's list, and are given only where an element's atoms differ by 0.05 e or more.", "A Bader charge is not an oxidation state: in a salt it's usually smaller, and in an alloy it also counts how the atoms share the space.", "Our own script averages the atoms' charges, and gives any maximum of the density on a bond between two like atoms of a non-metal or metalloid to those atoms.", "Electrons between the atoms, as in an electride, count as an atom's unless the density has a maximum there."], "values": {"mean_charges_e": {"Ni": -1.51, "Pd": -1.86, "Al": 1.8}, "charges_of_unlike_sites_e": {"Pd1": -1.95, "Pd2": -1.71, "Pd3": -1.97, "Al1": 1.76, "Al2": 1.82}, "mean_basin_volumes_Å3": {"Ni": 17.7, "Pd": 21.7, "Al": 6.6}}, "structure": {"cell": {"a": 4.278, "b": 6.04, "c": 12.839}, "sites": [["Ni", "2a", 0, 0, 0], ["Pd", "2d", 0.5, 0, 0.5], ["Pd", "4i", 0, 0, 0.3331], ["Pd", "4j", 0.5, 0, 0.1697], ["Al", "4h", 0, 0.2616, 0.5], ["Al", "8l", 0, 0.2437, 0.1617]], "relaxed_in": "r²SCAN", "starting_structure": "a calculated one from the Alexandria database"}, "ground_state": {"method": "r²SCAN", "program": "our DFT code", "energy_above_hull_meV_per_atom": 42, "magnetic_order": "none"}, "notes_on_the_results": {"notes": ["The remaining notes are on the crystal's structure and ground state.", "The crystal's relaxation began in space group C2/m with 12 atoms in the primitive cell, and ended within 0.03 Å of the higher symmetry of space group Immm."]}, "run_times": {"this_property": ["Our DFT code, r²SCAN single point with Bader charges (12 atoms, 512 k-points): 15 s on 16 vCPUs (AMD EPYC)."]}}